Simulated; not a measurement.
{"formula": "HfZrAsP", "space_group": "P6_3mc", "property": "Bader charges", "method": {"name": "r²SCAN, with Bader's analysis of the density", "program": "our DFT code", "known_error": "In our tests on over 100 crystals, our DFT code's and VASP's mean charges of an element differed by 0.01 e in the median, and by about 0.3 e at most, in perchlorates, where our DFT code's match a calculation with all the electrons."}, "notes": ["A Bader charge is not an oxidation state: in a salt it's usually smaller, and in an alloy it also counts how the atoms share the space.", "Our own script averages the atoms' charges, and gives any maximum of the density on a bond between two like atoms of a non-metal or metalloid to those atoms.", "Electrons between the atoms, as in an electride, count as an atom's unless the density has a maximum there.", "The values leave out spin–orbit coupling."], "structure": {"cell": {"a": 3.737, "c": 12.631}, "sites": [["Hf", "2b", "1/3", "2/3", 0], ["Zr", "2b", "1/3", "2/3", 0.2762], ["As", "2b", "1/3", "2/3", 0.6361], ["P", "2a", 0, 0, 0.3903]], "relaxed_in": "r²SCAN", "starting_structure": "a calculated one from the Open Quantum Materials Database"}, "values": {"mean_charges_e": {"Hf": 1.74, "Zr": 1.67, "As": -1.51, "P": -1.91}, "mean_basin_volumes_Å3": {"Hf": 13.6, "Zr": 14.0, "As": 25.8, "P": 23.0}}, "ground_state": {"method": "r²SCAN", "program": "our DFT code", "energy_above_hull_meV_per_atom": 0, "magnetic_order": "none"}, "run_times": {"this_property": ["Our DFT code, r²SCAN single point with Bader charges (8 atoms, 676 k-points): 25 s on 4 vCPUs (AMD EPYC)."]}}